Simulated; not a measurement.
{"formula": "C2N3S3", "space_group": "P2_1/c", "property": "electric field gradients and quadrupole couplings", "method": {"name": "r²SCAN+rVV10", "program": "dft", "known_error": "In our tests on 74 crystals, none a known magnet or with a U, 83 quadrupole couplings lay typically 10% from the measured ones, but small ones can be far off, and in four salts with nearly degenerate d orbitals Fe's Mössbauer splittings were mostly 1.6 to 3 times too large."}, "notes": ["The gradients are for atoms at rest. Vzz is the tensor's principal value of largest size. A coupling is the size of eQVzz/h, for the isotope's tabulated quadrupole moment Q (Stone, IAEA, INDC(NDS)-0833, 2021). A site's number counts its element's sites in the structure's order.", "The gradients are those of the magnetic state, whose order, uneven filling of the orbitals or slight distortion can give a site a gradient or an asymmetry that the structure's symmetry forbids. Where it makes a site's atoms differ, the largest is given. An NQR line leaves out the hyperfine field of that order, which would split it.", "The remaining notes are on the crystal's structure and ground state.", "r²SCAN+rVV10 can choose the wrong magnetic order, or give one to a crystal that really has none."], "caution": "Some of these results are doubtful; see the notes after them.", "values": {"sites": {"C1": {"Vzz_1e21_V_per_m2": 1.03, "asymmetry": 0.76}, "C2": {"Vzz_1e21_V_per_m2": -0.97, "asymmetry": 0.94}, "N1": {"Vzz_1e21_V_per_m2": -6.98, "asymmetry": 0.49, "Vzz_axis": "at 44° to its shortest bond (to C)", "isotope": "14N", "quadrupole_coupling_size_MHz": 3.45, "highest_NQR_line_MHz": 3.01}, "N2": {"Vzz_1e21_V_per_m2": 7.95, "asymmetry": 0.05, "Vzz_axis": "at 30° to its shortest bond (to S)", "isotope": "14N", "quadrupole_coupling_size_MHz": 3.93, "highest_NQR_line_MHz": 3.0}, "N3": {"Vzz_1e21_V_per_m2": -7.11, "asymmetry": 0.46, "Vzz_axis": "at 44° to its shortest bond (to C)", "isotope": "14N", "quadrupole_coupling_size_MHz": 3.51, "highest_NQR_line_MHz": 3.04}, "S1": {"Vzz_1e21_V_per_m2": 20.4, "asymmetry": 0.7, "isotope": "33S", "quadrupole_coupling_size_MHz": 34.2, "highest_NQR_line_MHz": 18.4}, "S2": {"Vzz_1e21_V_per_m2": 24.3, "asymmetry": 0.49, "isotope": "33S", "quadrupole_coupling_size_MHz": 40.7, "highest_NQR_line_MHz": 21.2}, "S3": {"Vzz_1e21_V_per_m2": 19.9, "asymmetry": 0.75, "isotope": "33S", "quadrupole_coupling_size_MHz": 33.4, "highest_NQR_line_MHz": 18.2}}}, "structure": {"cell": {"a": 9.33, "b": 3.573, "c": 14.919, "beta": 104.67}, "sites": [["C", "4e", 0.1746, 0.2423, 0.0843], ["C", "4e", 0.3205, 0.1224, 0.6274], ["N", "4e", 0.1503, 0.1919, 0.9943], ["N", "4e", 0.187, 0.192, 0.7566], ["N", "4e", 0.4047, 0.0698, 0.5699], ["S", "4e", 0.0652, 0.1793, 0.1608], ["S", "4e", 0.3035, 0.1858, 0.4661], ["S", "4e", 0.3514, 0.062, 0.7459]], "relaxed_in": "r²SCAN+rVV10", "starting_structure": "a measured one from the Crystallography Open Database"}, "ground_state": {"method": "r²SCAN+rVV10", "program": "dft", "energy_above_hull_meV_per_atom": 438, "magnetic_order": "antiferromagnetic"}, "notes_on_the_results": {"notes": ["By Löwdin's projections, N1's p orbital along the axis of Vzz holds 1.55 electrons, and the two across it 1.20 each on average; N2's p orbital along the axis of Vzz holds 1.07 electrons, and the two across it 1.48 each on average; N3's p orbital along the axis of Vzz holds 1.55 electrons, and the two across it 1.20 each on average. These counts move charge from anions to cations, so they compare only between sites with like neighbours, and to about 0.03 electron. In our tests such counts followed large changes of a gradient, but not always those of about 10%.", "Where the asymmetry is near 1, Vzz's sign and axis say little.", "The remaining notes are on the crystal's structure and ground state.", "Its volume ends 6% smaller than in the measured structure from which it began. The calculation leaves out thermal and zero-point expansion.", "Where a spin is spread over several atoms, as here, the gap in r²SCAN+rVV10 was typically about half of HSE06's in our tests."]}, "run_times": {"this_property": ["r²SCAN+rVV10 single point with electric field gradients (64 atoms, 50 k-points, spin-polarised): 3.8 min on 16 vCPUs (AMD EPYC).", "r²SCAN+rVV10 single point (64 atoms, 50 k-points, spin-polarised): 3.9 min on 16 vCPUs (AMD EPYC).", "Together these used 2.0 vCPU-hours."]}}